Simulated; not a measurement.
{"formula": "CsKThBr6", "space_group": "P-31c", "property": "refractive index and optical absorption", "method": {"name": "r²SCAN+rVV10 by independent particles, moved to HSE06's gap, without excitons, local fields, phonons or spin–orbit coupling", "program": "dft", "known_error": "In our tests on 54 crystals with direct gaps over 1.2 eV, it missed the refractive index measured below the gap by 3% on average, while Abbe numbers were about a quarter too high, and absorption near the edge was often only half the measured."}, "notes": ["The onsets rest on HSE06's gap, which is too narrow in such halides, and leave out excitons, which lower a real edge and so take back part of that error. In our tests on five, that gap lay from 1.5 eV under the measured edge of absorption to 0.3 above it.", "Coordinates of k are in the reciprocal axes of the conventional cell.", "The remaining notes are on the crystal's structure and ground state.", "The gap of a halide in r²SCAN+rVV10 is typically 25 to 35% too narrow, by our tests.", "With spin–orbit coupling a gap in r²SCAN+rVV10 is usually too narrow, so it needn't be nearer the real one than the gap without."], "caution": "Some of these results are doubtful; see the notes after them.", "structure": {"cell": {"a": 8.177, "c": 13.627}, "sites": [["Cs", "2b", 0, 0, 0], ["K", "2c", "1/3", "2/3", 0.25], ["Th", "2d", "2/3", "1/3", 0.25], ["Br", "12i", 0.0382, 0.3953, 0.6293]], "relaxed_in": "r²SCAN+rVV10", "starting_structure": "a calculated one from the Alexandria database"}, "values": {"refractive_index_at_long_wavelengths": 1.66, "electronic_permittivity": 2.75, "refractive_index_at_589_nm": 1.69, "refractive_index_at_589_nm_by_polarisation": {"across c": 1.69, "along c": 1.68}, "birefringence_at_long_wavelengths": 0.007, "birefringence_at_589_nm": 0.007, "abbe_number": 34, "onset_of_direct_absorption_at_1_per_μm_eV": 5.88, "onset_above_band_gap_eV": 0.12, "onset_of_direct_absorption_at_10_per_μm_eV": 5.92, "direct_absorption_at_589_nm_per_μm": 0, "efficiency_of_an_ideal_solar_cell_0.5_μm_thick_by_direct_absorption_percent": 0.0}, "ground_state": {"method": "r²SCAN+rVV10", "program": "dft", "energy_above_hull_meV_per_atom": 58, "magnetic_order": "none"}, "notes_on_the_results": {"notes": ["Every transition is moved up by 1.21 eV, which makes the least direct gap 5.76 eV, as in HSE06. That is also its band gap.", "The transition across r²SCAN+rVV10's least direct gap, at a point near k = (0.61, −0.22, 0.37), is forbidden or nearly so: its Kane energy 2|p|²/m is under 0.01 eV. The first transition at that point whose mean Kane energy is 1 eV or more lies 0.37 eV higher.", "The polarisations' onsets lie close together: their spread, from where one reaches 1 per μm to where all do, is 0.01 eV.", "Up to 13 eV, the mean ε₂, smoothed by 0.1 eV, has peaks of 2.1 at 6.2 eV, 4.8 at 7.0 eV, 2.6 at 8.1 eV and 3.6 at 9.0 eV.", "Spin–orbit coupling, which is left out, narrows the least direct gap by 0.12 eV, and may move the onsets by as much."]}, "run_times": {"this_property": ["HSE06 single point with band energies (18 atoms, 12 k-points, bands at 3 k-points): 35 s on 16 vCPUs (Intel Xeon).", "r²SCAN+rVV10 single point with independent-particle optics (18 atoms, 32 k-points, 226 bands, k·p interpolation between the k-points): 3.1 min on 4 vCPUs (Intel Xeon).", "r²SCAN+rVV10 single point with independent-particle optics (18 atoms, 32 k-points, 1 k-point for the optics, 91 empty bands): 86 s on 4 vCPUs (Intel Xeon).", "Together these used 28 vCPU-minutes."]}}